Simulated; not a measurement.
{"formula": "C30H28Co2N6O10", "space_group": "P-1", "property": "relaxed structure and formation energy", "method": {"name": "r²SCAN+rVV10", "program": "dft", "known_error": "On molecular and organic crystals with hydrogen in our tests, none with a Hubbard U, it put 14 formation energies 0.1 eV per atom below their measured enthalpies, and made volumes 5% too small, on average. Its competing phases and elements may have used any of our builds. Put on one zero, their energies agreed within 0.13 meV per atom in nine of ten, but about one magnetic run in fifty ended in another state."}, "notes": ["The hull is built from a list of measured and predicted phases of these elements, in the same method. Most of those were relaxed by a learned potential and then loosely by DFT, which in a few left the potential's cell as it was.", "The formula unit of a net moment is CoC₁₅O₅N₃H₁₄.", "In our tests the cohesive energies of 22 transition metals missed by 0.4 eV per atom on average, and a compound carries its elements' errors in proportion.", "The formation energy leaves out zero-point energy, which matters with so much hydrogen, and in our tests those of compounds rich in N–H bonds lay 0.06 to 0.19 eV per atom below their measured enthalpies.", "An organic compound can lie far above the hull and still keep, since its bonds change only over high barriers.", "The groups are judged by their atoms' distances, and leave out bonds to metals.", "A label such as N1 counts that element's sites, in the structure's order.", "The formation energy is relative to N₂ molecules, H₂ molecules, ferromagnetic fcc Co (lower in r²SCAN+rVV10 than its usual form), graphite and O₂ molecules.", "Our list of phases has no other structure of this formula, so none was compared.", "Without a U, the gap in r²SCAN+rVV10 of a compound with moments on an open d shell can be several times too narrow.", "r²SCAN+rVV10 can choose the wrong magnetic order, or give one to a crystal that really has none."], "caution": "Some of these results are doubtful; see the notes after them.", "values": {"formation_energy_eV_per_atom": -0.331, "energy_above_hull_meV_per_atom": 167, "cohesive_energy_eV_per_atom": 5.12, "band_gap_eV": 1.86, "gap_is_direct": true, "least_direct_gap_eV": 1.86, "density_g_per_cm3": 1.77, "volume_Å3_per_atom": 9.27, "magnetic_order": "antiferromagnetic", "kind_of_order_is_decided_in_this_method": false, "net_moment_μB_per_formula_unit": 0.0, "covalent_groups_of_non_metals_per_formula_unit": {"C14H14N4": 1, "C8H5NO4": 2, "H2O": 2}, "dimensions_of_bonding": 2, "is_polar": false, "nearest_neighbours_Å": {"H–O": 0.98, "N–H": 1.02, "H–C": 1.08, "C–O": 1.26, "N–C": 1.33, "C–C": 1.37, "Co–O": 2.01}, "neighbours": {"N1": "2 C at 1.33 and 1.37 Å (106° apart) and 1 Co at 2.06 Å", "N2": "2 H at 1.02 Å (109° apart), 1 C at 1.41 Å and 1 Co at 2.18 Å (C–N–Co 120°)", "N3": "3 C (1 at 1.35, 1 at 1.37 and 1 at 1.47 Å)", "H1, H3, H5, H6, H8, H9, H10, H12, H13 and H14": "1 C at 1.08 to 1.09 Å", "H2": "1 N at 1.02 Å, facing 1 O at 1.92 Å (N–H···O 164°)", "H4": "1 N at 1.02 Å, facing 1 O at 2.13 Å (N–H···O 163°)", "H7": "1 O at 0.99 Å, facing 1 O at 1.73 Å (O–H···O 158°)", "H11": "1 O at 0.98 Å, facing 1 O at 1.82 Å (O–H···O 172°)", "Co": "4 O (1 at 2.01, 2 at 2.11 and 1 at 2.22 Å) and 2 N at 2.06 and 2.18 Å [CoO₄N₂ octahedron, uneven bonds, angles 61 to 107°]", "C1 and C4": "2 O at 1.26 to 1.27 Å (119 to 126° apart) and 1 C at 1.48 to 1.50 Å", "C2, C9, C10, C13 and C15": "1 H at 1.08 Å and 2 C at 1.39 to 1.40 Å (C–C–C 120 to 121°)", "C3 and C7": "1 H at 1.08 Å, 1 C at 1.37 Å and 1 N at 1.37 Å (C–C–N 106 to 110°)", "C5": "1 H at 1.08 Å and 2 N at 1.33 and 1.35 Å (N–C–N 111°)", "C6, C8 and C14": "3 C at 1.39 to 1.50 Å", "C11": "2 C at 1.39 and 1.40 Å and 1 N at 1.41 Å", "C12": "2 H at 1.09 Å (108° apart), 1 N at 1.47 Å and 1 C at 1.50 Å (N–C–C 111°)", "O1, O3 and O5": "1 C at 1.27 Å and 1 Co at 2.01 to 2.22 Å (C–O–Co 88 to 131°)", "O2": "1 C at 1.26 Å", "O4": "2 H at 0.98 and 0.99 Å (110° apart) and 1 Co at 2.11 Å"}, "lowest_mixture_of_other_formulas": [{"formula": "(NH4)2CO3·H2O", "space_group": "Pnma", "share_of_atoms": 0.447, "formation_energy_eV_per_atom": -0.855, "structure_is_from": "OQMD"}, {"formula": "C", "share_of_atoms": 0.362}, {"formula": "NH3·H2O", "space_group": "Pbca", "share_of_atoms": 0.092, "formation_energy_eV_per_atom": -0.675}, {"formula": "NH4CH2O2N", "space_group": "Ibam", "share_of_atoms": 0.072, "formation_energy_eV_per_atom": -0.731, "structure_is_from": "the Materials Project"}, {"formula": "Co", "share_of_atoms": 0.026}], "energy_above_that_mixture_meV_per_atom": 167}, "structure": {"cell": {"a": 6.49, "b": 10.105, "c": 12.09, "alpha": 108.7, "beta": 102.52, "gamma": 100.74}, "sites": [["N", "2i", 0.1379, 0.4656, 0.3458], ["N", "2i", 0.1712, 0.745, 0.0346], ["N", "2i", 0.3257, 0.6424, 0.5219], ["H", "2i", -0.0223, 0.168, 0.7819], ["H", "2i", 0.0794, 0.6762, 0.0634], ["H", "2i", 0.0969, 0.295, 0.4139], ["H", "2i", 0.1292, 0.8406, 0.0572], ["H", "2i", 0.2453, 0.6835, 0.3565], ["H", "2i", 0.2008, 0.9746, 0.5946], ["H", "2i", 0.2314, 0.2049, 0.1317], ["H", "2i", 0.2431, 0.1517, 0.4951], ["H", "2i", 0.3355, 0.5184, 0.6365], ["H", "2i", 0.3547, 0.8155, 0.6806], ["H", "2i", 0.3982, 0.3537, 0.147], ["H", "2i", 0.3628, 0.5559, 0.0957], ["H", "2i", 0.3951, 0.2182, 0.3377], ["H", "2i", 0.482, 0.986, 0.0912], ["Co", "2i", 0.032, 0.6428, 0.8368], ["C", "2i", 0.0762, 0.9422, 0.8348], ["C", "2i", 0.1527, 0.1857, 0.8175], ["C", "2i", 0.1667, 0.4089, 0.4351], ["C", "2i", 0.2081, 0.4411, 0.8347], ["C", "2i", 0.2358, 0.607, 0.4011], ["C", "2i", 0.2317, 0.077, 0.8433], ["C", "2i", 0.2838, 0.5174, 0.5452], ["C", "2i", 0.2985, 0.3183, 0.8405], ["C", "2i", 0.3315, 0.9848, 0.5525], ["C", "2i", 0.3552, 0.0845, 0.4962], ["C", "2i", 0.3967, 0.7695, 0.09], ["C", "2i", 0.446, 0.7879, 0.6143], ["C", "2i", 0.4567, 0.0987, 0.888], ["C", "2i", 0.4762, 0.8992, 0.5571], ["C", "2i", 0.4759, 0.6598, 0.1153], ["O", "2i", 0.0169, 0.4361, 0.8465], ["O", "2i", 0.1108, 0.0524, 0.1547], ["O", "2i", 0.1502, 0.8318, 0.8209], ["O", "2i", 0.2441, 0.2976, 0.119], ["O", "2i", 0.3161, 0.5521, 0.8241]], "relaxed_in": "r²SCAN+rVV10", "before_relaxation": {"source": "a measured one from the Crystallography Open Database", "space_group": "P-1", "cell": {"a": 6.63, "b": 10.167, "c": 12.475, "alpha": 109.11, "beta": 103.7, "gamma": 100.43}, "sites": [["N", "2i", 0.1307, 0.4663, 0.3472], ["N", "2i", 0.1713, 0.7426, 0.0318], ["N", "2i", 0.3205, 0.6444, 0.5208], ["H", "2i", 0.0097, 0.1697, 0.791], ["H", "2i", 0.0997, 0.6858, 0.061], ["H", "2i", 0.1197, 0.3141, 0.4229], ["H", "2i", 0.1402, 0.828, 0.0559], ["H", "2i", 0.225, 0.672, 0.365], ["H", "2i", 0.2294, 0.9848, 0.585], ["H", "2i", 0.24, 0.225, 0.136], ["H", "2i", 0.2689, 0.1415, 0.4906], ["H", "2i", 0.3304, 0.5126, 0.6158], ["H", "2i", 0.3552, 0.82, 0.6659], ["H", "2i", 0.373, 0.347, 0.145], ["H", "2i", 0.3814, 0.5736, 0.1], ["H", "2i", 0.4237, 0.2099, 0.342], ["H", "2i", 0.4879, 0.9728, 0.0937], ["Co", "2i", 0.0349, 0.642, 0.8356], ["C", "2i", 0.0819, 0.9413, 0.8358], ["C", "2i", 0.158, 0.1851, 0.822], ["C", "2i", 0.1675, 0.4113, 0.435], ["C", "2i", 0.2106, 0.4399, 0.8351], ["C", "2i", 0.2247, 0.6067, 0.4026], ["C", "2i", 0.2361, 0.0768, 0.8464], ["C", "2i", 0.2844, 0.5207, 0.5423], ["C", "2i", 0.2997, 0.3168, 0.8436], ["C", "2i", 0.3387, 0.9896, 0.5503], ["C", "2i", 0.3641, 0.085, 0.4946], ["C", "2i", 0.3983, 0.7696, 0.0883], ["C", "2i", 0.4371, 0.7913, 0.6117], ["C", "2i", 0.4589, 0.0999, 0.8907], ["C", "2i", 0.4718, 0.9009, 0.5557], ["C", "2i", 0.4768, 0.6605, 0.1127], ["O", "2i", 0.0247, 0.437, 0.8473], ["O", "2i", 0.1022, 0.055, 0.1592], ["O", "2i", 0.1563, 0.832, 0.8242], ["O", "2i", 0.2451, 0.3027, 0.1275], ["O", "2i", 0.3166, 0.5452, 0.8208]]}}, "measured": ["Measured at an unlisted temperature: a = 6.630 Å, b = 10.167 Å, c = 12.475 Å, α = 109.11°, β = 103.70° and γ = 100.43° (Li et al., New J. Chem., 2015; COD 7054933). The relaxed volume is 4.9% smaller. In the measured cell, the relaxed fractional coordinates put every atom but H within 0.10 Å of its measured place, and every H within 0.27 Å. A measured place of H is often rough, above all where it was found with X-rays, which hardly see H and put it too near the atom that it is bonded to."], "notes_on_the_results": {"notes": ["DFT reaches this structure both by itself and after a learned potential has taken the relaxation's first steps. No distortion of lower symmetry was looked for, except any that an order of spins or orbitals brings, so the crystal may be unstable against one.", "The lowest orders that were compared lie within 1 meV per magnetic atom of each other, so in this method the crystal would order only below about 10 K, if at all, unless other pairs of spins couple more strongly.", "The strongest bonds, judged by their lengths, form layers, and the shortest contact between those is H–O at 1.82 Å. Between atoms other than H it is O–O at 2.79 Å.", "The magnetic order is undecided, since the lowest states are too close to rank with confidence.", "The band gap is direct, at the zone-boundary point k = (0, 0, 0.5). The conduction bands are as low at Γ, to within 0.01 eV. Here k is in the reciprocal axes of the conventional cell."]}, "run_times": {"relaxation_and_ground_state": ["The learned potential PET-OMat, first guess at the structure, which DFT may not use (76 atoms): 57 s on 4 vCPUs (AMD EPYC).", "r²SCAN+rVV10 single point, 24 runs: from 11 s (76 atoms, 12 k-points, light settings) to 48 s (76 atoms, 18 k-points, spin-polarised) on 16 vCPUs (AMD EPYC), summing to 9.9 min.", "r²SCAN+rVV10 relaxation, 5 runs (76 atoms, spin-polarised): from 34 s (16 k-points, 2 steps) to 3.5 min (72 k-points, 2 steps) on 16 vCPUs (AMD EPYC), summing to 8.6 min.", "r²SCAN+rVV10 single point with band energies, 2 runs (76 atoms, 72 k-points, spin-polarised): 4.2 min (bands at 53 k-points) and 4.8 min (bands at 86 k-points) on 16 vCPUs (AMD EPYC).", "Together these used 7.4 vCPU-hours."]}}